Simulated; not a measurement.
{"series": "Ions by the loss of F from CuFX, in the gas", "what_changes": "the ligand X", "about": "These values are gathered from the members' own records, and the series may have further members that aren't given here. A pair of members is compared in the methods that have both. The methods disagree on it if two put it in opposite orders, each by more than any stated margin, and it's otherwise too close to tell if one is within that margin. Signs are counted likewise. A percentage is null where the mean size is within the margin. Agreement between methods doesn't show that they're right.", "quantities": [{"quantity": "the threshold at 0 K of dissociative attachment, with the electron on what is lost, in eV", "methods_and_checks": ["A threshold is the least energy that an electron has to bring for the parts at rest, with no barrier or resonance calculated, and a negative one means that the step gives out energy. Single points in PySCF, in a triple-zeta basis with diffuse functions (quadruple zeta for CCSD(T)), on ωB97X-D3(BJ) structures, with a shared spin–orbit shift and, unless the value is vertical, zero-point energy. A member may never have been made. Each ion has the lowest form that any start reached. Other isomers weren't searched for, and may lie lower. Thresholds of attachment aren't checked against measurements."], "members": [{"member": "e⁻ + CuHF → CuH + F⁻ (X = H)", "ωB97M-V": 0.01, "PBE0-D3(BJ)": 0.1, "r²SCAN-D4": 0.23, "B2GP-PLYP-D3(BJ)": -0.52, "CCSD(T)": -0.02}, {"member": "e⁻ + CuF2 → CuF + F⁻ (X = F)", "ωB97M-V": 0.42, "PBE0-D3(BJ)": 0.59, "r²SCAN-D4": 0.74, "B2GP-PLYP-D3(BJ)": -0.06, "CCSD(T)": 0.44}, {"member": "e⁻ + CuFCl → CuCl + F⁻ (X = Cl)", "note": "In r²SCAN-D4, CuFCl slid away from the electronic state that it started in.", "ωB97M-V": -0.03, "PBE0-D3(BJ)": 0.12, "r²SCAN-D4": 0.52, "B2GP-PLYP-D3(BJ)": -0.52, "CCSD(T)": 0.0}, {"member": "e⁻ + CuF(NH2) → Cu(NH2) + F⁻ (X = NH2, amido)", "note": "The double hybrid lies 0.83 eV outside the other functionals' range for this value. Either side may be wrong, as where one determinant describes a species badly.", "ωB97M-V": 0.89, "PBE0-D3(BJ)": 1.06, "r²SCAN-D4": 1.42, "B2GP-PLYP-D3(BJ)": 0.06, "CCSD(T)": 0.82}, {"member": "e⁻ + CuF(OH) → Cu(OH) + F⁻ (X = OH, hydroxo)", "note": "The double hybrid lies 0.67 eV outside the other functionals' range for this value. Either side may be wrong, as where one determinant describes a species badly.", "ωB97M-V": 0.53, "PBE0-D3(BJ)": 0.72, "r²SCAN-D4": 1.06, "B2GP-PLYP-D3(BJ)": -0.15, "CCSD(T)": 0.46}, {"member": "e⁻ + CuF(hfac) → Cu(hfac) + F⁻ (X = hfac, hexafluoroacetylacetonato)", "ωB97M-V": 0.3, "PBE0-D3(BJ)": 0.5, "r²SCAN-D4": 0.78, "B2GP-PLYP-D3(BJ)": -0.26}, {"member": "e⁻ + CuF(dmap) → Cu(dmap) + F⁻ (X = dmap, 1-dimethylamino-2-propoxo)", "ωB97M-V": 1.15, "PBE0-D3(BJ)": 1.34, "r²SCAN-D4": 1.6, "B2GP-PLYP-D3(BJ)": 0.58}], "agreement": {"margin": 0.05, "all methods": {"on_each_member's_sign": {"agree": 2, "disagree": 5}, "on_each_pair's_order": {"agree": 18, "disagree": 1, "too_close_to_tell": 2}}, "PBE0-D3(BJ) against ωB97M-V": {"on_each_member's_sign": {"agree": 5, "disagree": 0, "too_close_to_tell": 2}, "on_each_pair's_order": {"agree": 20, "disagree": 0, "too_close_to_tell": 1}, "mean_difference": 0.166, "mean_absolute_difference_as_percent_of_the_mean_size": 34.8, "mean_absolute_difference_in_changes_between_members_as_percent_of_their_mean_size": 7.8}, "r²SCAN-D4 against ωB97M-V": {"on_each_member's_sign": {"agree": 5, "disagree": 0, "too_close_to_tell": 2}, "on_each_pair's_order": {"agree": 19, "disagree": 0, "too_close_to_tell": 2}, "mean_difference": 0.44, "mean_absolute_difference_as_percent_of_the_mean_size": 92.5, "mean_absolute_difference_in_changes_between_members_as_percent_of_their_mean_size": 26.9}, "B2GP-PLYP-D3(BJ) against ωB97M-V": {"on_each_member's_sign": {"agree": 2, "disagree": 3, "too_close_to_tell": 2}, "on_each_pair's_order": {"agree": 19, "disagree": 1, "too_close_to_tell": 1}, "mean_difference": -0.591, "mean_absolute_difference_as_percent_of_the_mean_size": 124.3, "mean_absolute_difference_in_changes_between_members_as_percent_of_their_mean_size": 26.6}, "CCSD(T) against ωB97M-V": {"on_each_member's_sign": {"agree": 3, "disagree": 0, "too_close_to_tell": 2}, "on_each_pair's_order": {"agree": 8, "disagree": 0, "too_close_to_tell": 2}, "mean_difference": -0.024, "mean_absolute_difference_as_percent_of_the_mean_size": 11.7, "mean_absolute_difference_in_changes_between_members_as_percent_of_their_mean_size": 12.3}}}, {"quantity": "the threshold at 0 K of dissociative ionisation, in eV", "methods_and_checks": ["A threshold is the least energy that an electron has to bring for the parts at rest, with no barrier or resonance calculated, and a negative one means that the step gives out energy. Single points in PySCF, in a triple-zeta basis with diffuse functions (quadruple zeta for CCSD(T)), on ωB97X-D3(BJ) structures, with a shared spin–orbit shift and, unless the value is vertical, zero-point energy. A member may never have been made. Each ion has the lowest form that any start reached. Other isomers weren't searched for, and may lie lower. The check that follows covers only the members that are marked as within it. On 16 measured thresholds of dissociative ionisation (of halomethanes, three hydrides and three carbonyls), ωB97M-V is off by a mean of 0.25 eV (2.1%), which passes the limit of 3% that was set beforehand, as do its trends."], "members": [{"member": "e⁻ + CuHF → CuH⁺ + F + 2 e⁻ (X = H)", "ωB97M-V": 12.72, "PBE0-D3(BJ)": 12.69, "r²SCAN-D4": 12.97, "B2GP-PLYP-D3(BJ)": 12.83, "CCSD(T)": 12.81}, {"member": "e⁻ + CuF2 → CuF⁺ + F + 2 e⁻ (X = F)", "ωB97M-V": 14.11, "PBE0-D3(BJ)": 14.08, "r²SCAN-D4": 14.3, "B2GP-PLYP-D3(BJ)": 14.25, "CCSD(T)": 14.33}, {"member": "e⁻ + CuFCl → CuCl⁺ + F + 2 e⁻ (X = Cl)", "note": "In r²SCAN-D4, CuFCl slid away from the electronic state that it started in.", "ωB97M-V": 13.35, "PBE0-D3(BJ)": 13.29, "r²SCAN-D4": 13.64, "B2GP-PLYP-D3(BJ)": 12.96, "CCSD(T)": 13.48}, {"member": "e⁻ + CuF(NH2) → Cu(NH2)⁺ + F + 2 e⁻ (X = NH2, amido)", "note": "The double hybrid lies 0.73 eV outside the other functionals' range for this value. Either side may be wrong, as where one determinant describes a species badly.", "ωB97M-V": 12.1, "PBE0-D3(BJ)": 12.13, "r²SCAN-D4": 12.63, "B2GP-PLYP-D3(BJ)": 11.37, "CCSD(T)": 12.11}, {"member": "e⁻ + CuF(OH) → Cu(OH)⁺ + F + 2 e⁻ (X = OH, hydroxo)", "ωB97M-V": 13.07, "PBE0-D3(BJ)": 13.08, "r²SCAN-D4": 13.48, "B2GP-PLYP-D3(BJ)": 12.65, "CCSD(T)": 13.19}, {"member": "e⁻ + CuF(hfac) → Cu(hfac)⁺ + F + 2 e⁻ (X = hfac, hexafluoroacetylacetonato)", "ωB97M-V": 12.54, "PBE0-D3(BJ)": 12.37, "r²SCAN-D4": 12.45, "B2GP-PLYP-D3(BJ)": 12.69}, {"member": "e⁻ + CuF(dmap) → Cu(dmap)⁺ + F + 2 e⁻ (X = dmap, 1-dimethylamino-2-propoxo)", "ωB97M-V": 11.53, "PBE0-D3(BJ)": 11.38, "r²SCAN-D4": 11.53, "B2GP-PLYP-D3(BJ)": 11.55}], "agreement": {"margin": 0.05, "all methods": {"on_each_member's_sign": {"agree": 7, "disagree": 0}, "on_each_pair's_order": {"agree": 17, "disagree": 3, "too_close_to_tell": 1}}, "PBE0-D3(BJ) against ωB97M-V": {"on_each_member's_sign": {"agree": 7, "disagree": 0}, "on_each_pair's_order": {"agree": 21, "disagree": 0}, "mean_difference": -0.0571, "mean_absolute_difference_as_percent_of_the_mean_size": 0.5, "mean_absolute_difference_in_changes_between_members_as_percent_of_their_mean_size": 8.8}, "r²SCAN-D4 against ωB97M-V": {"on_each_member's_sign": {"agree": 7, "disagree": 0}, "on_each_pair's_order": {"agree": 20, "disagree": 1}, "mean_difference": 0.226, "mean_absolute_difference_as_percent_of_the_mean_size": 2.0, "mean_absolute_difference_in_changes_between_members_as_percent_of_their_mean_size": 25.8}, "B2GP-PLYP-D3(BJ) against ωB97M-V": {"on_each_member's_sign": {"agree": 7, "disagree": 0}, "on_each_pair's_order": {"agree": 18, "disagree": 2, "too_close_to_tell": 1}, "mean_difference": -0.16, "mean_absolute_difference_as_percent_of_the_mean_size": 2.2, "mean_absolute_difference_in_changes_between_members_as_percent_of_their_mean_size": 39.6}, "CCSD(T) against ωB97M-V": {"on_each_member's_sign": {"agree": 5, "disagree": 0}, "on_each_pair's_order": {"agree": 10, "disagree": 0}, "mean_difference": 0.114, "mean_absolute_difference_as_percent_of_the_mean_size": 0.9, "mean_absolute_difference_in_changes_between_members_as_percent_of_their_mean_size": 9.9}}}, {"quantity": "the threshold at 0 K of dissociative attachment, with the electron on what remains, in eV", "methods_and_checks": ["A threshold is the least energy that an electron has to bring for the parts at rest, with no barrier or resonance calculated, and a negative one means that the step gives out energy. Single points in PySCF, in a triple-zeta basis with diffuse functions (quadruple zeta for CCSD(T)), on ωB97X-D3(BJ) structures, with a shared spin–orbit shift and, unless the value is vertical, zero-point energy. A member may never have been made. Each ion has the lowest form that any start reached. Other isomers weren't searched for, and may lie lower. Thresholds of attachment aren't checked against measurements."], "members": [{"member": "e⁻ + CuHF → CuH⁻ + F (X = H)", "ωB97M-V": 3.02, "PBE0-D3(BJ)": 2.85, "r²SCAN-D4": 2.94, "B2GP-PLYP-D3(BJ)": 2.47, "CCSD(T)": 2.92}, {"member": "e⁻ + CuF2 → CuF⁻ + F (X = F)", "ωB97M-V": 2.56, "PBE0-D3(BJ)": 2.48, "r²SCAN-D4": 2.51, "B2GP-PLYP-D3(BJ)": 2.05, "CCSD(T)": 2.56}, {"member": "e⁻ + CuFCl → CuCl⁻ + F (X = Cl)", "note": "In r²SCAN-D4, CuFCl slid away from the electronic state that it started in.", "ωB97M-V": 2.03, "PBE0-D3(BJ)": 1.95, "r²SCAN-D4": 2.25, "B2GP-PLYP-D3(BJ)": 1.51, "CCSD(T)": 2.02}, {"member": "e⁻ + CuF(NH2) → Cu(NH2)⁻ + F (X = NH2, amido)", "note": "The double hybrid lies 0.80 eV outside the other functionals' range for this value. Either side may be wrong, as where one determinant describes a species badly.", "ωB97M-V": 3.6, "PBE0-D3(BJ)": 3.54, "r²SCAN-D4": 3.86, "B2GP-PLYP-D3(BJ)": 2.75, "CCSD(T)": 3.47}, {"member": "e⁻ + CuF(OH) → Cu(OH)⁻ + F (X = OH, hydroxo)", "note": "The double hybrid lies 0.66 eV outside the other functionals' range for this value. Either side may be wrong, as where one determinant describes a species badly.", "ωB97M-V": 2.97, "PBE0-D3(BJ)": 2.93, "r²SCAN-D4": 3.18, "B2GP-PLYP-D3(BJ)": 2.26, "CCSD(T)": 2.86}, {"member": "e⁻ + CuF(hfac) → Cu(hfac)⁻ + F (X = hfac, hexafluoroacetylacetonato)", "ωB97M-V": 2.14, "PBE0-D3(BJ)": 2.17, "r²SCAN-D4": 2.35, "B2GP-PLYP-D3(BJ)": 1.63}, {"member": "e⁻ + CuF(dmap) → Cu(dmap)⁻ + F (X = dmap, 1-dimethylamino-2-propoxo)", "ωB97M-V": 4.11, "PBE0-D3(BJ)": 4.05, "r²SCAN-D4": 4.24, "B2GP-PLYP-D3(BJ)": 3.58}], "agreement": {"margin": 0.05, "all methods": {"on_each_member's_sign": {"agree": 7, "disagree": 0}, "on_each_pair's_order": {"agree": 20, "disagree": 1}}, "PBE0-D3(BJ) against ωB97M-V": {"on_each_member's_sign": {"agree": 7, "disagree": 0}, "on_each_pair's_order": {"agree": 20, "disagree": 0, "too_close_to_tell": 1}, "mean_difference": -0.0657, "mean_absolute_difference_as_percent_of_the_mean_size": 2.5, "mean_absolute_difference_in_changes_between_members_as_percent_of_their_mean_size": 7.3}, "r²SCAN-D4 against ωB97M-V": {"on_each_member's_sign": {"agree": 7, "disagree": 0}, "on_each_pair's_order": {"agree": 20, "disagree": 0, "too_close_to_tell": 1}, "mean_difference": 0.129, "mean_absolute_difference_as_percent_of_the_mean_size": 5.7, "mean_absolute_difference_in_changes_between_members_as_percent_of_their_mean_size": 17.0}, "B2GP-PLYP-D3(BJ) against ωB97M-V": {"on_each_member's_sign": {"agree": 7, "disagree": 0}, "on_each_pair's_order": {"agree": 20, "disagree": 0, "too_close_to_tell": 1}, "mean_difference": -0.597, "mean_absolute_difference_as_percent_of_the_mean_size": 20.5, "mean_absolute_difference_in_changes_between_members_as_percent_of_their_mean_size": 15.1}, "CCSD(T) against ωB97M-V": {"on_each_member's_sign": {"agree": 5, "disagree": 0}, "on_each_pair's_order": {"agree": 9, "disagree": 0, "too_close_to_tell": 1}, "mean_difference": -0.07, "mean_absolute_difference_as_percent_of_the_mean_size": 2.5, "mean_absolute_difference_in_changes_between_members_as_percent_of_their_mean_size": 10.0}}}]}